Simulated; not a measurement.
{"formula": "C10H16MnO9S", "space_group": "P2_1", "property": "magnetic ground state among collinear orders", "method": {"name": "r²SCAN+rVV10", "program": "dft", "known_error": "On insulators without a U in our tests, it told rightly whether a magnet has a net moment or is an antiferromagnet in 124 of 135, missed measured ordered moments by 0.4 μB on average, and gave an order to 9 of 22 that really have none. Its competing phases and elements may have used one too. Put on one zero, their energies agreed within 0.13 meV per atom in nine of ten, but about one magnetic run in fifty ended in another state."}, "notes": ["The moments are spins alone, and a site's is that within a sphere whose radius is about 0.4 of its atom's shortest bond.", "Without a U, the gap in r²SCAN+rVV10 of a compound with moments on an open d shell can be several times too narrow."], "caution": "Some of these results are doubtful; see the notes after them.", "values": {"magnetic_order": "antiferromagnetic", "kind_of_order_is_decided_in_this_method": false, "net_moment_μB_per_formula_unit": 0.0, "site_moments_μB": {"Mn": [4.23, -4.23]}, "list_of_orders": [{"order": "spins opposed in all of the Mn–Mn pairs at 5.01 Å, none at 6.09 Å and all at 11.19 Å", "energy_meV_per_magnetic_atom": -0.4}, {"order": "spins opposed in all of the Mn–Mn pairs at 5.01 Å, none at 6.09 Å and none at 11.19 Å", "energy_meV_per_magnetic_atom": -0.3}, {"order": "spins opposed in none of the Mn–Mn pairs at 5.01 Å, all at 6.09 Å and none at 11.19 Å", "energy_meV_per_magnetic_atom": -0.3}, {"order": "the ground state's order (spins opposed in none of the Mn–Mn pairs at 5.01 Å, all at 6.09 Å and all at 11.19 Å)", "energy_meV_per_magnetic_atom": -0.3}, {"order": "parallel spins", "energy_meV_per_magnetic_atom": 0}]}, "structure": {"cell": {"a": 5.008, "b": 11.23, "c": 11.917, "beta": 95.19}, "sites": [["Mn", "2a", 0.0706, 0.0018, 0.4079], ["H", "2a", 0.0543, 0.3087, 0.8605], ["H", "2a", 0.0779, 0.445, 0.3844], ["H", "2a", 0.1469, 0.5835, 0.404], ["H", "2a", 0.1424, 0.4371, 0.1106], ["H", "2a", 0.2447, 0.8568, 0.9982], ["H", "2a", 0.2518, 0.2152, 0.4132], ["H", "2a", 0.295, 0.8787, 0.8137], ["H", "2a", 0.3683, 0.0382, 0.2277], ["H", "2a", 0.3635, 0.8206, 0.4719], ["H", "2a", 0.4174, 0.2195, 0.7979], ["H", "2a", 0.4117, 0.1258, 0.6779], ["H", "2a", 0.4297, 0.4868, 0.959], ["H", "2a", 0.4833, 0.9243, 0.2897], ["H", "2a", 0.5154, 0.8411, 0.7134], ["H", "2a", 0.5134, 0.1389, 0.4193], ["H", "2a", 0.4583, 0.4296, 0.4783], ["C", "2a", 0.0212, 0.6183, 0.1344], ["C", "2a", 0.0493, 0.7366, 0.1018], ["C", "2a", 0.1067, 0.2588, 0.6648], ["C", "2a", 0.1561, 0.7406, 0.6985], ["C", "2a", 0.1624, 0.5288, 0.0838], ["C", "2a", 0.221, 0.7642, 0.0205], ["C", "2a", 0.2866, 0.1718, 0.7346], ["C", "2a", 0.326, 0.5571, 0.9999], ["C", "2a", 0.3583, 0.6755, 0.9677], ["C", "2a", 0.3776, 0.8039, 0.7702], ["O", "2a", 0.0545, 0.2986, 0.3274], ["O", "2a", 0.1185, 0.7244, 0.3762], ["O", "2a", 0.1373, 0.082, 0.7851], ["O", "2a", 0.1536, 0.5032, 0.44], ["O", "2a", 0.2003, 0.3627, 0.6528], ["O", "2a", 0.1968, 0.635, 0.6658], ["O", "2a", 0.3149, 0.9656, 0.2656], ["O", "2a", 0.3496, 0.1504, 0.4568], ["O", "2a", 0.3601, 0.8959, 0.5123], ["S", "2a", 0.4149, 0.2122, 0.1328]], "relaxed_in": "r²SCAN+rVV10", "starting_structure": "a measured one from the Crystallography Open Database"}, "ground_state": {"method": "r²SCAN+rVV10", "program": "dft", "energy_above_hull_meV_per_atom": 142}, "notes_on_the_results": {"notes": ["By their coarse meshes of k-points, the list's energies can be several meV off.", "The lowest orders that were compared lie within 1 meV per magnetic atom of each other, so in this method the crystal would order only below about 10 K, if at all, unless other pairs of spins couple more strongly.", "Its volume ends 6% smaller than in the measured structure from which it began. The calculation leaves out thermal and zero-point expansion.", "The magnetic order is undecided, since the lowest states are too close to rank with confidence. One of them has a net moment of 5.0 μB per formula unit, and the values are for another. Spins are parallel out to 5.01 Å, and opposed in all of the Mn–Mn pairs at 6.09 Å and in all at 7.29 Å. The spins form alternating (010) layers, 5.6 Å apart.", "This is the lowest state found from ten collinear starts. The list's distances and energies, per Mn, are from rougher runs with fewer k-points, on the structure relaxed from parallel spins. With the full k-points, and relaxed only where that promised a gain, this state lies 0.3 meV per Mn below parallel spins. Relaxing this order promised next to no gain, so its structure is the one to which the parallel start relaxed. The order that is lowest in the list has no final run to set against this one, so the pattern of the opposed spins is in doubt. The gap depends on the order: in r²SCAN+rVV10 and on the same k-points, another state, with a net moment of 5.0 μB per formula unit, has a gap that is 0.06 eV narrower. The list leaves out further states, from −0.2 up."]}}